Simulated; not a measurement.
{"material": "amorphous Al₀.₆Ti₀.₄O₁.₇ on monolayer MoTe₂", "family": "amorphous insulators on monolayer channels", "design": {"channel": "MoTe2", "host": "Al", "guest": "Ti", "share": 0.4, "nitrogen": 0}, "what": "one periodic stack of amorphous Al₀.₆Ti₀.₄O₁.₇ and monolayer MoTe₂, with two interfaces", "formula": "Al34Mo12Ti23H8O101Te24", "method": "A stack is periodic, with one perfect trigonal prismatic sheet of 12 formula units between the two faces of a film of the insulator. The film was melted and quenched alone by the learned potential PET-MAD, with every mass set to 25 u, and four hydrogens on each face, which extra anions balance (two H₂O in an oxide). Restraints kept it within 21 Å, the anions apart, and each hydrogen on an anion near its face. That potential, with D3's dispersion, laid the sheet on the film and set the stack's height. Then r²SCAN+rVV10 relaxed its atoms for up to about eight steps at Γ, and r²SCAN at one other k-point lined up the sheet and the film's middle by the potentials at their atoms. The insulator's edges are medians over 6 cells of the glass alone, which PET-MAD quenched and r²SCAN relaxed. They are from PBE0 with 1/ε∞ of exact exchange, in one snapshot of PET-MAD's zero-point and 300 K vibrations. The sheet is cut from the 2H crystal, as r²SCAN+rVV10 relaxes that. Its edges are the free sheet's in HSE06, each moved as spin–orbit coupling moves r²SCAN's. The code is our DFT code, but for the crystal, the spin–orbit shifts and the glass's ε∞, which are VASP's.", "check_against_measurements": {"summary": "This method failed its check, against 20 barriers for holes by photoemission on MoS₂ and WS₂ of one or more layers. A change of insulator was 1.31 eV off (root mean square), where 0.5 was allowed and predicting no change gives 1.28. The values were 1.0 eV off, and the worst, one each of TiO₂ and ZnO, 2.5 eV. Three changes of channel on silica were 0.95 eV off, against 0.57. Six conduction edges by internal photoemission were from 0.4 eV too low to 1.4 eV too high. These figures are from before hydrogen was tethered to the anions in the melt. The channel's gap, which the barrier for electrons subtracts, is unchecked, as are the density, the permittivity and the bonds.", "properties": {}}, "caveats": ["The barriers rest on the dipoles of the film's faces, which the potential and the assumed amount of hydrogen set, and the standard errors leave that out. The potential feels no long-range field, and nothing keeps a film unpolarised. So a stack's barriers are for the film's middle, between faces whose own can differ by 2 eV. An insulator that is grown on a sheet may meet it quite differently, and its screening of the sheet's gap isn't included.", "A stack has a gap if r²SCAN gives it over 0.3 eV at its one k-point. The others are averaged in, and the mean is unsound if they are the majority.", "By our own rule, a cell is partly crystallised if its cations' strongest Bragg peak is over half a perfect crystal's. Glassy ones have 0.15 to 0.4 of it, and some lie between.", "The hybrid's gaps of these glasses can miss those of real films by about 2 eV either way. Silica's is 9.9 eV against a measured 8.9 (Afanas'ev and Stesmans, 2000).", "The quick quench leaves defects in some films, such as molecules of water, or silicon with under four anions."], "this_stack": {"electron_barrier_ev": 0.701, "hole_barrier_ev": 3.777, "r2scan_gap_at_one_k_point_ev": 1.014}, "mean_of_all_stacks": {"electron_barrier_ev": 0.632, "hole_barrier_ev": 3.848, "percent_with_a_gap": 100.0}, "partly_crystallised": false, "strongest_bragg_peak_of_the_cations": 0.185, "closest_pair_across_without_hydrogen": {"atoms": "Te–O", "angstrom": 3.12}, "hydrogens_on_no_anion": 0, "oxygens_with_two_or_more_hydrogens": 0, "quench_ps": 14.7, "structure_from_learned_potential": {"lattice_angstrom": [[12.271, 0.0, 0.0], [-6.135, 10.627, 0.0], [0.0, 0.0, 24.796]], "sites_fractional": [["Mo", 0.1509, 0.6731, 0.0631], ["Te", 0.8164, 0.339, 0.9909], ["Te", 0.8176, 0.3415, 0.1367], ["Mo", 0.3163, 0.006, 0.0649], ["Te", 0.9817, 0.6726, 0.9909], ["Te", 0.9813, 0.6726, 0.1328], ["Mo", 0.1497, 0.1743, 0.0651], ["Te", 0.8159, 0.8401, 0.9907], ["Te", 0.8163, 0.8402, 0.1359], ["Mo", 0.3158, 0.5076, 0.065], ["Te", 0.9843, 0.174, 0.9919], ["Te", 0.9826, 0.1741, 0.1372], ["Mo", 0.4832, 0.842, 0.0627], ["Te", 0.1506, 0.5061, 0.9912], ["Te", 0.1491, 0.507, 0.1374], ["Mo", 0.4822, 0.3403, 0.0657], ["Te", 0.1513, 0.0089, 0.9918], ["Te", 0.1489, 0.0057, 0.1365], ["Mo", 0.6501, 0.6732, 0.0632], ["Te", 0.3164, 0.342, 0.9936], ["Te", 0.3152, 0.3405, 0.1379], ["Mo", 0.8167, 0.0072, 0.0639], ["Te", 0.4825, 0.6726, 0.9913], ["Te", 0.484, 0.6771, 0.1349], ["Mo", 0.6516, 0.1742, 0.0647], ["Te", 0.3162, 0.8412, 0.9907], ["Te", 0.3163, 0.8386, 0.1365], ["Mo", 0.8134, 0.5044, 0.0628], ["Te", 0.4847, 0.1739, 0.994], ["Te", 0.4833, 0.1726, 0.1374], ["Mo", 0.9825, 0.8413, 0.063], ["Te", 0.6458, 0.5036, 0.9914], ["Te", 0.6502, 0.5078, 0.1369], ["Mo", 0.9836, 0.341, 0.0641], ["Te", 0.6511, 0.0085, 0.991], ["Te", 0.6493, 0.006, 0.1361], ["O", 0.9772, 0.5766, 0.551], ["O", 0.8112, 0.8777, 0.6216], ["Ti", 0.6516, 0.4337, 0.3287], ["O", 0.2098, 0.4248, 0.4548], ["O", 0.2852, 0.2592, 0.8028], ["O", 0.7675, 0.3952, 0.5073], ["Al", 0.6035, 0.2506, 0.6311], ["Ti", 0.8666, 0.2103, 0.7847], ["O", 0.9156, 0.97, 0.4336], ["O", 0.3619, 0.2414, 0.8934], ["Al", 0.8261, 0.0578, 0.5096], ["Ti", 0.6079, 0.9049, 0.7827], ["Al", 0.9855, 0.6746, 0.6044], ["O", 0.506, 0.4731, 0.843], ["O", 0.0921, 0.2151, 0.6074], ["Ti", 0.3312, 0.6397, 0.4914], ["Al", 0.7439, 0.6698, 0.4108], ["O", 0.2434, 0.3003, 0.2974], ["O", 0.6265, 0.5221, 0.3845], ["O", 0.5754, 0.792, 0.2715], ["O", 0.6862, 0.6319, 0.7786], ["O", 0.9391, 0.7502, 0.728], ["O", 0.9309, 0.5835, 0.3633], ["O", 0.4284, 0.7699, 0.5471], ["Al", 0.6759, 0.5501, 0.8362], ["O", 0.0115, 0.395, 0.6283], ["Ti", 0.1097, 0.9042, 0.6947], ["O", 0.5225, 0.1084, 0.6681], ["O", 0.2821, 0.1413, 0.5811], ["O", 0.3913, 0.3683, 0.4199], ["O", 0.1829, 0.6633, 0.6101], ["Al", 0.9631, 0.0337, 0.6103], ["O", 0.0496, 0.6838, 0.26], ["Al", 0.6258, 0.848, 0.4345], ["Al", 0.2072, 0.969, 0.3741], ["Al", 0.7477, 0.9471, 0.6669], ["O", 0.2902, 0.9073, 0.4099], ["O", 0.8937, 0.0937, 0.6586], ["O", 0.9235, 0.9116, 0.8384], ["O", 0.2698, 0.1336, 0.3644], ["O", 0.5547, 0.2143, 0.5645], ["Ti", 0.047, 0.3355, 0.4428], ["O", 0.5432, 0.27, 0.373], ["Ti", 0.4625, 0.5662, 0.7954], ["Al", 0.4063, 0.164, 0.6992], ["Al", 0.2167, 0.2385, 0.5663], ["O", 0.7345, 0.0243, 0.2654], ["Ti", 0.7967, 0.2689, 0.4933], ["O", 0.0828, 0.233, 0.3935], ["O", 0.2262, 0.5376, 0.541], ["Ti", 0.6172, 0.9487, 0.319], ["O", 0.8099, 0.6457, 0.4668], ["O", 0.0169, 0.4524, 0.2866], ["O", 0.3756, 0.855, 0.6434], ["O", 0.0026, 0.1692, 0.7857], ["Al", 0.1572, 0.1867, 0.3429], ["O", 0.3461, 0.3722, 0.537], ["O", 0.9935, 0.4227, 0.3982], ["Al", 0.4929, 0.5269, 0.5475], ["Al", 0.5297, 0.9686, 0.6581], ["O", 0.9535, 0.5791, 0.661], ["O", 0.151, 0.7689, 0.7186], ["O", 0.7813, 0.6455, 0.885], ["O", 0.7739, 0.0259, 0.8021], ["O", 0.7955, 0.878, 0.7277], ["Ti", 0.903, 0.0985, 0.3824], ["O", 0.2365, 0.7635, 0.5096], ["Al", 0.1741, 0.9702, 0.5891], ["O", 0.6675, 0.4031, 0.8297], ["Ti", 0.3428, 0.7883, 0.3914], ["O", 0.8948, 0.1674, 0.4536], ["O", 0.4433, 0.5747, 0.4809], ["O", 0.5752, 0.0623, 0.3367], ["Ti", 0.9323, 0.6906, 0.3164], ["Al", 0.0144, 0.2613, 0.6593], ["Al", 0.9074, 0.3609, 0.3329], ["O", 0.8975, 0.3382, 0.8273], ["O", 0.7747, 0.1518, 0.5421], ["O", 0.6295, 0.9374, 0.6138], ["O", 0.0711, 0.0232, 0.7429], ["Al", 0.1383, 0.605, 0.2825], ["O", 0.6834, 0.9116, 0.4994], ["O", 0.5394, 0.741, 0.801], ["Al", 0.0422, 0.0168, 0.4847], ["O", 0.0772, 0.8707, 0.3338], ["Ti", 0.1723, 0.8509, 0.4779], ["O", 0.6256, 0.7097, 0.4182], ["O", 0.2965, 0.2244, 0.6997], ["O", 0.8508, 0.481, 0.7483], ["Ti", 0.2032, 0.5032, 0.7396], ["O", 0.0543, 0.7104, 0.4472], ["Ti", 0.0699, 0.6036, 0.4019], ["Al", 0.4059, 0.2335, 0.4057], ["O", 0.2953, 0.516, 0.8014], ["O", 0.1081, 0.8226, 0.623], ["O", 0.5172, 0.3975, 0.2909], ["Ti", 0.7791, 0.5455, 0.523], ["O", 0.271, 0.0091, 0.6907], ["O", 0.8529, 0.7643, 0.3624], ["O", 0.4639, 0.8042, 0.4395], ["O", 0.1608, 0.1847, 0.4956], ["O", 0.8729, 0.202, 0.3418], ["O", 0.3076, 0.6398, 0.7039], ["O", 0.4553, 0.4952, 0.6189], ["O", 0.4399, 0.8013, 0.3342], ["O", 0.6184, 0.4969, 0.5383], ["Al", 0.7792, 0.3708, 0.8006], ["O", 0.8473, 0.6747, 0.5821], ["O", 0.1071, 0.9571, 0.4288], ["Ti", 0.47, 0.2821, 0.8345], ["Ti", 0.4038, 0.1317, 0.5372], ["O", 0.711, 0.9546, 0.3804], ["O", 0.3871, 0.1548, 0.4673], ["O", 0.4553, 0.1828, 0.7678], ["O", 0.2814, 0.6342, 0.26], ["Al", 0.2812, 0.3378, 0.4717], ["Al", 0.2437, 0.7272, 0.6762], ["Al", 0.4908, 0.5459, 0.4085], ["Al", 0.6437, 0.2063, 0.372], ["Ti", 0.0715, 0.5029, 0.5678], ["Al", 0.7823, 0.7222, 0.7273], ["O", 0.0971, 0.9241, 0.5247], ["O", 0.7525, 0.3399, 0.3319], ["Al", 0.39, 0.427, 0.2973], ["Ti", 0.5291, 0.4773, 0.6733], ["O", 0.071, 0.992, 0.6354], ["O", 0.6207, 0.9443, 0.7093], ["O", 0.0023, 0.0461, 0.3372], ["O", 0.78, 0.5765, 0.2895], ["O", 0.5074, 0.9626, 0.802], ["Al", 0.9782, 0.9145, 0.3788], ["Ti", 0.9195, 0.995, 0.7782], ["O", 0.3186, 0.9623, 0.5589], ["Al", 0.5901, 0.8325, 0.5585], ["Al", 0.3113, 0.8051, 0.5751], ["O", 0.2373, 0.6361, 0.4291], ["O", 0.6893, 0.6364, 0.6687], ["O", 0.4491, 0.4946, 0.7304], ["Ti", 0.8943, 0.411, 0.6822], ["O", 0.4344, 0.5432, 0.2445], ["O", 0.4205, 0.554, 0.3453], ["Al", 0.5417, 0.1183, 0.8004], ["O", 0.698, 0.1988, 0.4353], ["O", 0.6984, 0.2098, 0.7784], ["Al", 0.4208, 0.664, 0.2904], ["Al", 0.995, 0.6345, 0.7293], ["O", 0.5269, 0.3191, 0.6671], ["O", 0.0731, 0.5317, 0.7389], ["O", 0.7618, 0.3352, 0.642], ["Al", 0.7396, 0.7184, 0.605], ["O", 0.1458, 0.3336, 0.7086], ["Ti", 0.1798, 0.2101, 0.7419], ["O", 0.9899, 0.3794, 0.5065], ["O", 0.1777, 0.6913, 0.3463], ["O", 0.6085, 0.699, 0.5667], ["O", 0.9393, 0.0262, 0.5382], ["O", 0.9067, 0.2751, 0.7155], ["O", 0.5151, 0.1747, 0.8616], ["H", 0.0019, 0.6447, 0.2276], ["H", 0.7955, 0.1111, 0.2735], ["H", 0.5183, 0.5646, 0.2337], ["H", 0.6352, 0.7988, 0.2449], ["H", 0.9968, 0.9039, 0.8441], ["H", 0.8188, 0.7332, 0.8756], ["H", 0.3535, 0.1665, 0.9099], ["H", 0.2496, 0.2625, 0.8371]]}, "structure_after_r2scan": {"lattice_angstrom": [[12.271, 0.0, 0.0], [-6.135, 10.627, 0.0], [0.0, 0.0, 24.796]], "sites_fractional": [["Mo", 0.1219, 0.6676, 0.0668], ["Te", 0.7709, 0.3335, 0.9903], ["Te", 0.7714, 0.335, 0.1431], ["Mo", 0.2519, 0.982, 0.0678], ["Te", 0.9387, 0.6671, 0.0004], ["Te", 0.9368, 0.6665, 0.1304], ["Mo", 0.119, 0.1672, 0.0674], ["Te", 0.7705, 0.8345, 0.9902], ["Te", 0.769, 0.8324, 0.1418], ["Mo", 0.2543, 0.4853, 0.0674], ["Te", 0.9371, 0.1677, 0.0012], ["Te", 0.9359, 0.1674, 0.1331], ["Mo", 0.4376, 0.8525, 0.0656], ["Te", 0.1043, 0.5005, 0.9911], ["Te", 0.104, 0.5008, 0.143], ["Mo", 0.4355, 0.349, 0.0677], ["Te", 0.104, 0.0015, 0.9913], ["Te", 0.102, 0.9999, 0.1432], ["Mo", 0.62, 0.667, 0.0651], ["Te", 0.2694, 0.3349, 0.992], ["Te", 0.2691, 0.3337, 0.1434], ["Mo", 0.7536, 0.9843, 0.0667], ["Te", 0.4361, 0.6674, 1.0], ["Te", 0.4387, 0.6708, 0.1307], ["Mo", 0.6225, 0.1675, 0.0675], ["Te", 0.2695, 0.8343, 0.9905], ["Te", 0.2723, 0.8339, 0.143], ["Mo", 0.754, 0.483, 0.066], ["Te", 0.4371, 0.1643, 0.005], ["Te", 0.4369, 0.166, 0.1339], ["Mo", 0.9366, 0.8502, 0.0664], ["Te", 0.6008, 0.4966, 0.9905], ["Te", 0.6049, 0.501, 0.1413], ["Mo", 0.937, 0.3509, 0.0669], ["Te", 0.6054, 0.0022, 0.9903], ["Te", 0.603, 0.9998, 0.1427], ["O", 0.9899, 0.579, 0.549], ["O", 0.821, 0.8782, 0.621], ["Ti", 0.6598, 0.4322, 0.3284], ["O", 0.2182, 0.4245, 0.4539], ["O", 0.2935, 0.2554, 0.8029], ["O", 0.7781, 0.3953, 0.5079], ["Al", 0.6134, 0.2501, 0.6309], ["Ti", 0.876, 0.2125, 0.7848], ["O", 0.9256, 0.9693, 0.4328], ["O", 0.3812, 0.2611, 0.8947], ["Al", 0.8352, 0.0569, 0.509], ["Ti", 0.6164, 0.9087, 0.7823], ["Al", 0.9946, 0.6745, 0.6027], ["O", 0.5153, 0.4802, 0.8404], ["O", 0.1014, 0.2148, 0.6065], ["Ti", 0.3427, 0.6434, 0.4892], ["Al", 0.7539, 0.6702, 0.4094], ["O", 0.2521, 0.3032, 0.2989], ["O", 0.6362, 0.5216, 0.3845], ["O", 0.588, 0.7923, 0.2718], ["O", 0.6967, 0.6331, 0.7767], ["O", 0.9495, 0.7513, 0.7255], ["O", 0.9414, 0.5868, 0.3617], ["O", 0.4382, 0.7693, 0.5469], ["Al", 0.6849, 0.5538, 0.8356], ["O", 0.0226, 0.3956, 0.628], ["Ti", 0.1185, 0.9042, 0.6937], ["O", 0.5328, 0.1079, 0.6676], ["O", 0.2921, 0.1419, 0.5807], ["O", 0.4012, 0.3684, 0.4199], ["O", 0.1934, 0.6639, 0.609], ["Al", 0.9725, 0.0339, 0.6095], ["O", 0.0574, 0.6842, 0.258], ["Al", 0.6335, 0.8472, 0.434], ["Al", 0.2169, 0.9699, 0.3726], ["Al", 0.7581, 0.9478, 0.6668], ["O", 0.3018, 0.9107, 0.4086], ["O", 0.9036, 0.0944, 0.6579], ["O", 0.9348, 0.9169, 0.8394], ["O", 0.2794, 0.1346, 0.3642], ["O", 0.5654, 0.2132, 0.564], ["Ti", 0.0554, 0.3352, 0.4429], ["O", 0.5531, 0.2689, 0.3736], ["Ti", 0.4721, 0.5696, 0.7933], ["Al", 0.4151, 0.1647, 0.6989], ["Al", 0.2269, 0.2389, 0.5658], ["O", 0.7504, 0.0228, 0.266], ["Ti", 0.8068, 0.2686, 0.493], ["O", 0.091, 0.2303, 0.3946], ["O", 0.2341, 0.5402, 0.5386], ["Ti", 0.6289, 0.949, 0.3177], ["O", 0.8226, 0.6462, 0.4649], ["O", 0.0317, 0.4571, 0.2902], ["O", 0.3858, 0.8543, 0.643], ["O", 0.0116, 0.169, 0.7851], ["Al", 0.1662, 0.1873, 0.3431], ["O", 0.3545, 0.3737, 0.5366], ["O", 0.0001, 0.4231, 0.3996], ["Al", 0.5022, 0.5275, 0.5463], ["Al", 0.5399, 0.9684, 0.6574], ["O", 0.9627, 0.5795, 0.6596], ["O", 0.1617, 0.7696, 0.7171], ["O", 0.7881, 0.6451, 0.8851], ["O", 0.7827, 0.0284, 0.8005], ["O", 0.8072, 0.8797, 0.7275], ["Ti", 0.9114, 0.0966, 0.382], ["O", 0.2519, 0.7683, 0.5074], ["Al", 0.1851, 0.9704, 0.5888], ["O", 0.6761, 0.4061, 0.8285], ["Ti", 0.3516, 0.7894, 0.3896], ["O", 0.9037, 0.1662, 0.4536], ["O", 0.4522, 0.5752, 0.4801], ["O", 0.5858, 0.0623, 0.3357], ["Ti", 0.9395, 0.6904, 0.3134], ["Al", 0.0243, 0.2612, 0.6585], ["Al", 0.9176, 0.3617, 0.3335], ["O", 0.9081, 0.3412, 0.8264], ["O", 0.7847, 0.1515, 0.5419], ["O", 0.6396, 0.9371, 0.6131], ["O", 0.081, 0.0251, 0.7408], ["Al", 0.1491, 0.6091, 0.2802], ["O", 0.692, 0.9116, 0.4988], ["O", 0.5493, 0.7441, 0.7984], ["Al", 0.0526, 0.0171, 0.4837], ["O", 0.0864, 0.8719, 0.3329], ["Ti", 0.1844, 0.8538, 0.4767], ["O", 0.6357, 0.7097, 0.4184], ["O", 0.3056, 0.2253, 0.6989], ["O", 0.8628, 0.4825, 0.7476], ["Ti", 0.2131, 0.5023, 0.7377], ["O", 0.0678, 0.7137, 0.4455], ["Ti", 0.0798, 0.6054, 0.3995], ["Al", 0.4155, 0.2335, 0.4056], ["O", 0.3032, 0.5166, 0.7992], ["O", 0.1172, 0.8218, 0.6217], ["O", 0.5245, 0.3955, 0.2918], ["Ti", 0.7879, 0.5458, 0.5213], ["O", 0.2802, 0.01, 0.6879], ["O", 0.8614, 0.7645, 0.3607], ["O", 0.4717, 0.8032, 0.4395], ["O", 0.1707, 0.1848, 0.4952], ["O", 0.8841, 0.2033, 0.3425], ["O", 0.3187, 0.637, 0.7011], ["O", 0.4681, 0.4968, 0.618], ["O", 0.4515, 0.8015, 0.3342], ["O", 0.6267, 0.4962, 0.5353], ["Al", 0.7884, 0.3736, 0.8006], ["O", 0.8558, 0.6738, 0.5805], ["O", 0.1174, 0.9579, 0.4277], ["Ti", 0.4791, 0.2846, 0.8351], ["Ti", 0.4136, 0.1312, 0.5373], ["O", 0.7198, 0.9548, 0.3806], ["O", 0.3957, 0.1541, 0.4673], ["O", 0.4646, 0.1834, 0.7668], ["O", 0.2935, 0.6408, 0.2596], ["Al", 0.29, 0.3383, 0.4711], ["Al", 0.2534, 0.7254, 0.6753], ["Al", 0.5008, 0.5459, 0.4075], ["Al", 0.6537, 0.2058, 0.3711], ["Ti", 0.0818, 0.5033, 0.5669], ["Al", 0.7926, 0.7236, 0.726], ["O", 0.1095, 0.9263, 0.5237], ["O", 0.763, 0.3404, 0.3322], ["Al", 0.3996, 0.4285, 0.2966], ["Ti", 0.5408, 0.4785, 0.6727], ["O", 0.0796, 0.9907, 0.6339], ["O", 0.6317, 0.9461, 0.7086], ["O", 0.0114, 0.047, 0.3367], ["O", 0.7865, 0.5743, 0.2892], ["O", 0.5144, 0.9646, 0.8005], ["Al", 0.9879, 0.9137, 0.3773], ["Ti", 0.9291, 0.9963, 0.779], ["O", 0.3285, 0.9622, 0.5596], ["Al", 0.5997, 0.8323, 0.558], ["Al", 0.3216, 0.805, 0.5744], ["O", 0.2467, 0.6363, 0.4273], ["O", 0.7004, 0.6374, 0.6673], ["O", 0.4576, 0.4951, 0.7282], ["Ti", 0.9053, 0.412, 0.6818], ["O", 0.4408, 0.5429, 0.2444], ["O", 0.4312, 0.5555, 0.3449], ["Al", 0.5505, 0.1212, 0.8001], ["O", 0.7091, 0.1994, 0.4346], ["O", 0.7083, 0.2124, 0.7788], ["Al", 0.4319, 0.6652, 0.2885], ["Al", 0.0055, 0.636, 0.728], ["O", 0.5357, 0.3185, 0.6659], ["O", 0.0843, 0.5337, 0.7359], ["O", 0.7719, 0.3359, 0.6418], ["Al", 0.7494, 0.7191, 0.6038], ["O", 0.1544, 0.332, 0.7076], ["Ti", 0.1886, 0.2088, 0.7415], ["O", 0.9988, 0.3774, 0.5072], ["O", 0.1895, 0.6968, 0.3448], ["O", 0.6186, 0.699, 0.5654], ["O", 0.9488, 0.0256, 0.5373], ["O", 0.9161, 0.2758, 0.7151], ["O", 0.5235, 0.1774, 0.8612], ["H", 0.0169, 0.6594, 0.2228], ["H", 0.8115, 0.11, 0.2735], ["H", 0.5188, 0.5624, 0.2269], ["H", 0.6448, 0.8012, 0.2431], ["H", 0.9915, 0.9555, 0.8695], ["H", 0.8361, 0.7335, 0.8765], ["H", 0.3827, 0.1979, 0.918], ["H", 0.2597, 0.2641, 0.837]]}, "definitions": "The barrier for holes is the channel's valence edge less the insulator's, and that for electrons is the insulator's conduction edge less the channel's. By our own rule, the glass's valence edge passes over one filled level for every 20 anions, which in oxides usually puts it 0.2 to 0.7 eV under the highest, and with nitrogen can put it further. Its conduction edge passes over up to as many empty levels that are spread over fewer than ten atoms.", "run_times": ["r²SCAN and HSE06 on the channel in our DFT code, 2 runs (3 to 12 atoms): 17 to 235 s each on 16 vCPUs (AMD EPYC, Intel Xeon).", "melt, quench and vibrations of the glass with PET-MAD, 6 runs (116 atoms): 2,642 to 3,675 s each on 4 vCPUs (AMD EPYC).", "r²SCAN relaxation of the glass in our DFT code, 6 runs (116 atoms): 158 to 396 s each on 16 vCPUs (AMD EPYC, Intel Xeon).", "levels of the glass in our DFT code, once with HSE06 and twice with dielectric-dependent PBE0, 6 runs (116 atoms): 231 to 496 s each on 16 vCPUs (AMD EPYC, Intel Xeon).", "melt and quench of the film with PET-MAD, 16 runs (166 atoms): 1,756 to 3,753 s each on 4 vCPUs (AMD EPYC, Intel Xeon).", "relaxation of the sheet on the film with PET-MAD and D3, 16 runs (202 atoms): 472 to 1,254 s each on 4 vCPUs (AMD EPYC).", "r²SCAN+rVV10 relaxation of the stack in our DFT code, 16 runs (202 atoms): 132 to 558 s each on 16 vCPUs (AMD EPYC, Intel Xeon)."]}